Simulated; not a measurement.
{"formula": "Sc3NiRh2Ga3", "space_group": "P-62m", "property": "relaxed structure and formation energy", "method": {"name": "r²SCAN", "program": "dft", "known_error": "On alloys and other crystals with few anions or none in our tests, it missed measured formation enthalpies by 0.05 eV per atom and volumes by 1.5% on average. Its competing phases and elements may have used any of our builds. Put on one zero, their energies agreed within 0.13 meV per atom in nine of ten, but about one magnetic run in fifty ended in another state."}, "notes": ["A learned potential took the relaxation's first steps, and DFT finished it. No distortion of lower symmetry was looked for, except any that an order of spins or orbitals brings, so the crystal may be unstable against one.", "The hull is built from a list of measured and predicted phases of these elements, in the same method. Most of those were relaxed by a learned potential and then loosely by DFT, which in a few left the potential's cell as it was.", "In our tests the cohesive energies of 22 transition metals missed by 0.4 eV per atom on average, and a compound carries its elements' errors in proportion.", "The states at the Fermi level are averaged over about 0.1 eV.", "The formation energy is relative to hcp Sc (ferromagnetic in r²SCAN, unlike the real metal; the moments lower that metal by about 40 meV per Sc atom), ferromagnetic fcc Ni, fcc Rh and α-Ga.", "Our list of phases has no other structure of this formula, so none was compared."], "values": {"formation_energy_eV_per_atom": -0.839, "energy_above_hull_meV_per_atom": 22, "cohesive_energy_eV_per_atom": 4.85, "band_gap_eV": 0.0, "states_at_fermi_level_per_eV_per_atom": 0.53, "unenhanced_sommerfeld_coefficient_mJ_per_K2_per_mol_of_atoms": 1.25, "density_g_per_cm3": 6.94, "volume_Å3_per_atom": 16.18, "magnetic_order": "none", "dimensions_of_bonding": 3, "is_polar": false, "nearest_neighbours_Å": {"Ni–Ga": 2.47, "Rh–Ga": 2.67, "Sc–Rh": 2.74}, "neighbours": {"Sc": "4 Rh at 2.74 Å, 1 Ni at 2.82 Å, 6 Ga (2 at 2.96 and 4 at 3.00 Å) and 2 Sc at 3.39 Å", "Ni": "6 Ga at 2.47 Å and 3 Sc at 2.82 Å", "Rh": "3 Ga at 2.67 Å and 6 Sc at 2.74 Å", "Ga": "2 Ni at 2.47 Å, 2 Rh at 2.67 Å and 6 Sc (2 at 2.96 and 4 at 3.00 Å)"}, "shortest_distances_of_other_pairs_Å": {"Ga–Ga": 3.1, "Ni–Ni": 3.39, "Rh–Rh": 3.39}, "lowest_mixture_of_other_formulas": [{"formula": "Sc6Rh5Ga7", "space_group": "P6_3/mcm", "share_of_atoms": 0.5, "formation_energy_eV_per_atom": -0.919, "structure_is_by_analogy": true}, {"formula": "ScNiGa", "space_group": "Pnma", "share_of_atoms": 0.333, "formation_energy_eV_per_atom": -0.68, "structure_is_by_analogy": true}, {"formula": "ScRh2Ga", "space_group": "Fm-3m", "share_of_atoms": 0.111, "formation_energy_eV_per_atom": -1.038, "structure_is_from": "the Materials Project"}, {"formula": "ScRh", "space_group": "Pm-3m", "share_of_atoms": 0.056, "formation_energy_eV_per_atom": -1.075, "structure_is_from": "the Materials Project"}], "energy_above_that_mixture_meV_per_atom": 22}, "structure": {"cell": {"a": 7.041, "c": 3.392}, "sites": [["Sc", "3f", 0.4011, 0, 0], ["Ni", "1a", 0, 0, 0], ["Rh", "2d", "1/3", "2/3", 0.5], ["Ga", "3g", 0.7456, 0, 0.5]], "relaxed_in": "r²SCAN", "before_relaxation": {"source": "a calculated one from the Open Quantum Materials Database", "space_group": "P-62m", "cell": {"a": 7.079, "c": 3.421}, "sites": [["Sc", "3f", 0.3999, 0, 0], ["Ni", "1a", 0, 0, 0], ["Rh", "2d", "1/3", "2/3", 0.5], ["Ga", "3g", 0.7444, 0, 0.5]]}}, "notes_on_the_results": {"notes": ["No lower state came from starting with parallel or opposed spins."]}, "run_times": {"relaxation_and_ground_state": ["The learned potential PET-OMat, first guess at the structure, which DFT may not use (9 atoms): 10 s on 4 vCPUs (Intel Xeon).", "r²SCAN single point, 10 runs: from 10 s (9 atoms, 275 k-points, light settings) to 38 s (18 atoms, 150 k-points, spin-polarised, light settings) on 4 vCPUs (AMD EPYC), summing to 2.9 min.", "r²SCAN single point, 2 runs (18 atoms, spin-polarised, light settings): 27 s (216 k-points) and 27 s (198 k-points) on 16 vCPUs (AMD EPYC).", "r²SCAN relaxation (9 atoms, 297 k-points, 7 steps): 31 s on 4 vCPUs (AMD EPYC).", "r²SCAN single point with band energies (9 atoms, 432 k-points, bands at 158 k-points): 12 s on 16 vCPUs (AMD EPYC).", "Together these used 32 vCPU-minutes."]}}